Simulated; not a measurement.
{"formula": "ZnHfN2", "space_group": "I4_1/amd", "property": "surface energy and band edges", "of": {"face": "(0 0 1)", "termination": "N, with ZnHf at 0.19 Å beneath it as cut"}, "method": {"name": "r²SCAN on a slab, with HSE06 for the band edges that are marked so", "program": "dft", "known_error": "In our tests on ten faces, ionisation energies were on average 0.4 eV off in HSE06 and 0.8 in r²SCAN, and up to 1.1 and 1.7 too low (MgO), and seven faces' affinities 0.3 and 0.4 eV off on average, and up to 0.9 and 1.2; the surface energy is untested."}, "notes": ["The band edges are the crystal's own, and leave out the face's states in the gap.", "The cut breaks 10.6 Hf–N (2.21 Å) bonds per nm², besides 10.6 Zn–N (2.58 Å) contacts, for the two new faces together.", "The slab is bare and stoichiometric. A learned potential (PET-OMat) chose its cut and starting positions, from which r²SCAN relaxed it, with its middle held. A reconstruction may have been missed.", "The values leave out spin–orbit coupling.", "The remaining notes are on the crystal's structure and ground state.", "The gap in r²SCAN is typically 20 to 30% too narrow, by our tests."], "caution": "Some of these results are doubtful; see the notes after them.", "structure": {"origin_choice": 2, "cell": {"a": 4.351, "c": 9.585}, "sites": [["Zn", "4a", 0, 0.75, 0.125], ["Hf", "4b", 0, 0.25, 0.375], ["N", "8e", 0, 0.25, 0.1445]], "relaxed_in": "r²SCAN", "starting_structure": "a calculated one from the Alexandria database", "slab": {"atoms": 40, "thickness_A": 24.0, "surface_cell": {"a": 4.35, "b": 4.35, "gamma": 90.0}}}, "values": {"surface_energy_J_per_m2": 1.1, "ionisation_energy_eV": 3.86, "electron_affinity_eV": 2.39, "ionisation_energy_hse06_eV": 4.19, "electron_affinity_hse06_eV": 2.05, "gap_at_face_eV": 0.94, "filled_surface_states_above_valence_top_eV": 0.34, "empty_surface_states_below_conduction_bottom_eV": 0.19, "tensile_surface_stress_averaged_over_directions_N_per_m": 3.9, "outer_atoms_move_out_from_slab_middle_A": {"N": 0.03}}, "ground_state": {"method": "r²SCAN", "program": "dft", "energy_above_hull_meV_per_atom": 64, "magnetic_order": "none"}, "notes_on_the_results": {"notes": ["Relaxed in a learned potential, the crystal itself gains a little by distorting, which may have lowered this surface energy by up to 0.07 J/m².", "The surface stress isn't converged with thickness: a thinner slab gives 3.1 N/m.", "The remaining notes are on the crystal's structure and ground state.", "The crystal lies 64 meV per atom above another structure of this formula, one from the Materials Project in space group P3m1."]}, "run_times": {"this_property": ["The learned potential PET-OMat, first guess at the structure, which DFT may not use (8 atoms): 11 s on 4 vCPUs (AMD EPYC).", "The learned potential PET-OMat, screening and relaxations of candidate slabs, 3 runs (at most 128 atoms): from 47 s (1 face) to 2.5 min (12 faces) on 16 vCPUs, summing to 4.5 min.", "r²SCAN relaxation in a fixed cell, 6 runs (cell with vacuum): from 11 s (24 atoms, 16 k-points, 5 steps) to 35 s (64 atoms, 8 k-points, 7 steps) on 16 vCPUs, summing to 2.3 min.", "r²SCAN single point, 9 runs: from 8 s (8 atoms, 175 k-points) to 31 s (24 atoms, 49 k-points, cell with vacuum) on 4 vCPUs (AMD EPYC), summing to 2.9 min.", "r²SCAN single point, 3 runs (cell with vacuum): from 14 s (40 atoms, 25 k-points) to 21 s (40 atoms, 49 k-points) on 16 vCPUs (AMD EPYC), summing to 52 s.", "r²SCAN single point with band energies, 3 runs (cell with vacuum): from 43 s (64 atoms, 15 k-points, bands at 21 k-points) to 48 s (40 atoms, 25 k-points, bands at 43 k-points) on 16 vCPUs (AMD EPYC), summing to 2.2 min.", "r²SCAN single point with band energies, 2 runs (8 atoms, bands at 1 k-point): 4 s (75 k-points) and 6 s (6×6×6 k-mesh) on 4 vCPUs (AMD EPYC).", "HSE06 single point, 4 runs: from 11 s (8 atoms, 6×6×6 k-mesh) to 52 s (40 atoms, 6 k-points, cell with vacuum) on 16 vCPUs (AMD EPYC), summing to 2.3 min.", "Together these used 3.4 vCPU-hours.", "These runs were for 3 cuts of its faces together."]}}